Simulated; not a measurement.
{"formula": "SrSnO2", "space_group": "Pmmn", "property": "Mössbauer parameters", "of": {"nucleus": "119Sn"}, "method": {"name": "r²SCAN+rVV10", "program": "dft", "known_error": "In our tests its isomer shifts missed 27 measured ones by 0.12 mm/s on average, and its splittings were typically a quarter off, and too large for tin(II)."}, "notes": ["The parameters are for atoms at rest. Velocities are for the γ ray of 23.87 keV. The splitting has the sign of eQVzz, for the excited level's tabulated quadrupole moment Q of −132 mb (Stone, IAEA, INDC(NDS)-0833, 2021).", "The isomer shift is against CaSnO₃ or SnO₂, from the density at the nucleus by a straight line that is fitted to the measured shifts of 27 sites. How well it ranks similar crystals hasn't been tested.", "Spin–orbit coupling is left out, which can move the gradients at and beside Sn. In our tests it moved some heavy elements' by next to nothing, and Bi's in Bi₂Se₃ by over half.", "The remaining notes are on the crystal's structure and ground state.", "The gap in r²SCAN+rVV10 is typically 20 to 30% too narrow, by our tests."], "values": {"sites": {"Sn": {"isomer_shift_mm_per_s": 2.34, "quadrupole_splitting_mm_per_s": -3.66, "Vzz_1e21_V_per_m2": 41.6, "asymmetry": 0.62, "Vzz_axis": "along a"}}}, "structure": {"origin_choice": 2, "cell": {"a": 3.695, "b": 6.104, "c": 7.275}, "sites": [["Sr", "2a", 0.25, 0.25, 0.1135], ["Sn", "2a", 0.25, 0.25, 0.6348], ["O", "4e", 0.25, 0.0142, 0.8195]], "relaxed_in": "r²SCAN+rVV10", "starting_structure": "a calculated one from the Alexandria database"}, "ground_state": {"method": "r²SCAN+rVV10", "program": "dft", "energy_above_hull_meV_per_atom": 187, "magnetic_order": "none"}, "notes_on_the_results": {"notes": ["By Löwdin's projections, Sn's valence shell holds 1.48 s and 1.65 p electrons, of which the p orbital along the axis of Vzz holds 0.45 electrons, and the two across it 0.60 each on average. These counts move charge from anions to cations, so they compare only between sites with like neighbours, and to about 0.03 electron. In our tests an imbalance of under 0.2 electron followed the gradient poorly. In a few test crystals an s electron was worth about +3.6 mm/s of shift, and a p electron −0.4."]}, "run_times": {"this_property": ["r²SCAN+rVV10 single point with electric field gradients (8 atoms, 240 k-points): 9 s on 4 vCPUs (AMD EPYC).", "r²SCAN+rVV10 single point (8 atoms, 240 k-points): 15 s on 4 vCPUs (AMD EPYC).", "Together these used 96 vCPU-seconds."]}}